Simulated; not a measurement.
{"formula": "Cs3BaSr2Br9", "space_group": "P-3m1", "property": "relaxed structure and formation energy", "method": {"name": "r²SCAN+rVV10", "program": "dft"}, "notes": ["A learned potential took the relaxation's first steps, and DFT finished it. No distortion of lower symmetry was looked for, except any that an order of spins or orbitals brings, so the crystal may be unstable against one.", "The hull is built from a list of measured and predicted phases of these elements, in the same method. Most of those were relaxed by a learned potential and then loosely by DFT, which in a few left the potential's cell as it was.", "A label such as Cs1 counts that element's sites, in the structure's order.", "The formation energy is relative to bcc Cs, bcc Ba, fcc Sr (ferromagnetic in r²SCAN+rVV10, unlike the real metal; the moments lower that metal by about 8 meV per Sr atom) and solid Br₂.", "Our list of phases has no other structure of this formula, so none was compared.", "The gap of a halide in r²SCAN+rVV10 is typically 25 to 35% too narrow, by our tests."], "values": {"formation_energy_eV_per_atom": -2.248, "energy_above_hull_meV_per_atom": 75, "cohesive_energy_eV_per_atom": 3.7, "band_gap_eV": 4.74, "gap_is_direct": false, "least_direct_gap_eV": 4.83, "density_g_per_cm3": 3.62, "volume_Å3_per_atom": 43.73, "magnetic_order": "none", "dimensions_of_bonding": 3, "is_polar": false, "nearest_neighbours_Å": {"Sr–Br": 2.94, "Ba–Br": 3.12, "Cs–Br": 3.88}, "neighbours": {"Cs1": "12 Br (6 at 4.12 and 6 at 4.19 Å) [CsBr₁₂ cuboctahedron]", "Cs2": "9 Br (3 at 3.88 and 6 at 4.20 Å) [3 more Br at 5.04 Å]", "Ba": "6 Br at 3.12 Å [BaBr₆ octahedron, angles 82 to 98°]", "Sr": "6 Br (3 at 2.94 and 3 at 2.99 Å) [SrBr₆ octahedron]", "Br1": "2 Sr at 2.99 Å (180° apart) and 4 Cs (2 at 3.88 and 2 at 4.19 Å)", "Br2": "1 Sr at 2.94 Å, 1 Ba at 3.12 Å and 3 Cs (1 at 4.12 and 2 at 4.20 Å)"}, "lowest_mixture_of_other_formulas": [{"formula": "CsSr2Br5", "space_group": "P2_1/c", "share_of_atoms": 0.533, "formation_energy_eV_per_atom": -2.363, "structure_is_by_analogy": true}, {"formula": "CsBa2Br5", "space_group": "P2_1/c", "share_of_atoms": 0.267, "formation_energy_eV_per_atom": -2.438, "structure_is_from": "the Materials Project"}, {"formula": "CsBr", "space_group": "Pm-3m", "share_of_atoms": 0.2, "formation_energy_eV_per_atom": -2.06, "structure_is_from": "the Materials Project"}], "energy_above_that_mixture_meV_per_atom": 75}, "structure": {"cell": {"a": 8.376, "c": 10.796}, "sites": [["Cs", "1a", 0, 0, 0], ["Cs", "2d", "1/3", "2/3", 0.281], ["Ba", "1b", 0, 0, 0.5], ["Sr", "2d", "1/3", "2/3", 0.8369], ["Br", "3e", 0.5, 0, 0], ["Br", "6i", 0.1634, 0.8366, 0.6881]], "relaxed_in": "r²SCAN+rVV10", "before_relaxation": {"source": "a calculated one from the Alexandria database", "space_group": "P-3m1", "cell": {"a": 8.565, "c": 10.931}, "sites": [["Cs", "1a", 0, 0, 0], ["Cs", "2d", "1/3", "2/3", 0.2785], ["Ba", "1b", 0, 0, 0.5], ["Sr", "2d", "1/3", "2/3", 0.8357], ["Br", "3e", 0.5, 0, 0], ["Br", "6i", 0.1648, 0.8352, 0.686]]}}, "notes_on_the_results": {"notes": ["Through its 6 Br, Ba shares corners with 6 Sr. Through its 6 Br, Sr shares corners with 3 Ba and 3 Sr (Sr–Br–Sr 180°). That count leaves out Cs.", "No moments survive from a start with parallel spins.", "The band gap is indirect, from A to Γ. At their nearest, the two edges' k-points lie 0.29 Å⁻¹ apart. The least direct gap lies at Γ."], "on_the_method": {"known_error": "On compounds with a large volume per atom in our tests, it missed measured formation enthalpies by 0.06 eV per atom and volumes by 1.7% on average. Its competing phases and elements may have used any of our builds. Put on one zero, their energies agreed within 0.13 meV per atom in nine of ten, but about one magnetic run in fifty ended in another state."}}, "run_times": {"relaxation_and_ground_state": ["The learned potential PET-MAD, first guess at the structure, which DFT may not use (15 atoms): 12 s on 4 vCPUs (Intel Xeon).", "r²SCAN+rVV10 single point (15 atoms, 18 k-points, spin-polarised): 20 s on 4 vCPUs (Intel Xeon).", "r²SCAN+rVV10 relaxation, 2 runs (15 atoms): 12 s (72 k-points, 2 steps) and 34 s (18 k-points, 6 steps) on 16 vCPUs (Intel Xeon).", "r²SCAN+rVV10 single point with band energies (15 atoms, 18 k-points, bands at 35 k-points): 7 s on 16 vCPUs (AMD EPYC).", "r²SCAN+rVV10 single point with band energies (15 atoms, 18 k-points, bands at 8 k-points): 17 s on 4 vCPUs (Intel Xeon).", "Together these used 17 vCPU-minutes."]}}